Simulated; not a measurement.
{"formula": "Ra2AcSbO6", "space_group": "R-3", "property": "refractive index and optical absorption", "method": {"name": "r²SCAN by independent particles, moved to HSE06's gap, without excitons, local fields, phonons or spin–orbit coupling", "program": "dft", "known_error": "In our tests on 54 crystals with direct gaps over 1.2 eV, it missed the refractive index measured below the gap by 3% on average, while Abbe numbers were about a quarter too high, and absorption near the edge was often only half the measured."}, "notes": ["If p, d or f levels of Sb form a band edge, spin–orbit coupling mixes them, which can brighten a weak or forbidden transition, though not one that parity forbids.", "The remaining notes are on the crystal's structure and ground state.", "Nearly all the compounds of Ra from which the hull is built are copies of like elements' compounds, so a missing competing phase is likelier than usual.", "The gap in r²SCAN is typically 20 to 30% too narrow, by our tests.", "With spin–orbit coupling a gap in r²SCAN is usually too narrow, so it needn't be nearer the real one than the gap without."], "structure": {"cell": {"a": 6.276, "c": 15.237}, "sites": [["Ra", "6c", 0, 0, 0.2512], ["Ac", "3a", 0, 0, 0], ["Sb", "3b", 0, 0, 0.5], ["O", "18f", 0.0347, 0.4816, 0.2425]], "relaxed_in": "r²SCAN", "starting_structure": "a guess, made by putting other elements into another crystal's structure, with its cell estimated from like compounds, by learned potentials and a fit to DFT's volumes"}, "values": {"refractive_index_at_long_wavelengths": 1.95, "electronic_permittivity": 3.81, "refractive_index_at_589_nm": 1.98, "refractive_index_at_589_nm_by_polarisation": {"across c": 1.99, "along c": 1.98}, "birefringence_at_long_wavelengths": 0.008, "birefringence_at_589_nm": 0.008, "abbe_number": 43, "onset_of_direct_absorption_at_1_per_μm_eV": 5.66, "onset_above_band_gap_eV": 0.62, "onset_of_direct_absorption_at_10_per_μm_eV": 6.29, "direct_absorption_at_589_nm_per_μm": 0, "efficiency_of_an_ideal_solar_cell_0.5_μm_thick_by_direct_absorption_percent": 0.0}, "ground_state": {"method": "r²SCAN", "program": "dft", "energy_above_hull_meV_per_atom": 0, "magnetic_order": "none"}, "notes_on_the_results": {"notes": ["Every transition is moved up by 0.84 eV, which makes the least direct gap 5.15 eV, as in HSE06. The band gap in HSE06 is 5.04 eV, and without phonons nothing is absorbed between the two.", "The transition across r²SCAN's least direct gap, at Γ, is forbidden or nearly so: its Kane energy 2|p|²/m is under 0.01 eV. The first transition at that point whose mean Kane energy is 1 eV or more lies 0.50 eV higher.", "Direct absorption that is under 1 per μm, but can still matter in a thick piece, begins at the least direct gap of 5.15 eV.", "The polarisations' onsets lie close together: their spread, from where one reaches 1 per μm to where all do, is 0.01 eV.", "Up to 12 eV, the mean ε₂, smoothed by 0.1 eV, has a peak of 7.0 at 8.4 eV.", "Spin–orbit coupling, which is left out, narrows the band gap by 0.23 eV, but hardly changes the least direct one.", "The onsets share the error of HSE06's gap. In our tests on crystals other than halides to which it gave 4 to 6 eV, HSE06 missed 14 measured band gaps by 0.4 eV on average, nearly always too narrow, and 28 edges of absorption by as much, either way."]}, "run_times": {"this_property": ["HSE06 single point with band energies (10 atoms, 3×3×3 k-mesh, bands at 4 k-points): 15 s on 16 vCPUs (Intel Xeon).", "r²SCAN single point with independent-particle optics, 2 runs (10 atoms, 98 k-points): 30 s (1 k-point for the optics, 42 empty bands) and 8.4 min (58 empty bands, k·p interpolation between the k-points) on 4 vCPUs (Intel Xeon).", "Together these used 40 vCPU-minutes."]}}